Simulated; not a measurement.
{"formula": "TaPCl10", "space_group": "P-1", "property": "spin–orbit splittings at the band edges", "method": {"name": "r²SCAN with spin–orbit coupling", "program": "dft", "known_error": "In our tests on 11 semiconductors with no atom heavier than tellurium, r²SCAN's split-off energies were typically 5% under the measured ones (in Carrier and Wei, arXiv:cond-mat/0403409), while its gaps are usually too narrow, and its spin splittings have had only one test against measurement (Sakano et al., arXiv:1205.3005)."}, "notes": ["The bands, and so the gap, were made self-consistent with spin–orbit coupling, with no atom moved.", "The crystal has an inversion, which with time reversal keeps every level twofold, so no band's spins are split.", "Coordinates of k are in the reciprocal axes of the conventional cell.", "The remaining notes are on the crystal's structure and ground state.", "In a crystal of molecules, the gap in r²SCAN+rVV10 was typically 35 to 45% narrower than by G₀W₀ in our tests."], "values": {"r²SCAN_gap_without_the_coupling_eV": 2.98, "r²SCAN_gap_with_the_coupling_eV": 2.96, "valence_top_at": "zone-boundary point k = (0.5, 0, 0)", "conduction_bottom_at": "Γ", "valence_spin_splitting_meV": 0, "valence_spin_splitting_coefficient_α_eV_Å": 0, "conduction_spin_splitting_meV": 0, "conduction_spin_splitting_coefficient_α_eV_Å": 0}, "structure": {"cell": {"a": 6.781, "b": 7.129, "c": 13.305, "alpha": 89.87, "beta": 87.83, "gamma": 105.67}, "sites": [["Ta", "1a", 0, 0, 0], ["Ta", "1b", 0, 0, 0.5], ["P", "2i", 0.3731, 0.5914, 0.2397], ["Cl", "2i", 0.0886, 0.007, 0.3277], ["Cl", "2i", 0.1202, 0.2783, 0.8948], ["Cl", "2i", 0.1068, 0.5206, 0.3104], ["Cl", "2i", 0.1352, 0.8115, 0.8847], ["Cl", "2i", 0.2445, 0.3024, 0.5197], ["Cl", "2i", 0.2494, 0.8336, 0.5354], ["Cl", "2i", 0.3136, 0.0814, 0.0808], ["Cl", "2i", 0.3364, 0.5858, 0.0954], ["Cl", "2i", 0.476, 0.5946, 0.7236], ["Cl", "2i", 0.4732, 0.1503, 0.7204]], "relaxed_in": "r²SCAN+rVV10", "starting_structure": "a measured one from the Crystallography Open Database"}, "ground_state": {"method": "r²SCAN+rVV10", "program": "dft", "energy_above_hull_meV_per_atom": 0, "magnetic_order": "none"}, "notes_on_the_results": {"notes": ["Without the coupling, neither edge is a threefold level that lies clear of the other bands, so no split-off energy is given."]}, "run_times": {"this_property": ["r²SCAN single point (24 atoms, 18 k-points): 18 s on 4 vCPUs (AMD EPYC).", "r²SCAN single point (24 atoms, 72 k-points): 14 s on 16 vCPUs (AMD EPYC).", "r²SCAN single point with band energies, 3 runs (24 atoms, 18 k-points): from 9 s (bands at 15 k-points) to 25 s (bands at 53 k-points) on 16 vCPUs (AMD EPYC), summing to 57 s.", "r²SCAN+SOC single point with band energies (24 atoms, 18 k-points, with a search for the band edges over many further k-points): 20 s on 16 vCPUs (AMD EPYC).", "Together these used 25 vCPU-minutes."]}}